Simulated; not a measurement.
{"formula": "BaAl4Se7", "space_group": "Pc", "property": "the gap and the moments in a hybrid functional", "method": {"name": "a hybrid functional, starting from the crystal as relaxed in r²SCAN+rVV10", "program": "dft", "settings": {"hybrid": "r2SCAN0"}, "run_in": "r²SCAN0", "as_run": ["The DFT code calculated the crystal as relaxed in r²SCAN+rVV10, with no atom moved, in r²SCAN0, which has 25% exact exchange at every range, with the rest of exchange and correlation from r²SCAN."], "in_general": "Bands and any moments are made self-consistent in the hybrid from the ground state's magnetic order, with atoms held and without spin–orbit coupling. The less a crystal screens, the more exact exchange it needs. In our tests against 125 nonmagnetic solids' measured gaps, HSE06 was mostly nearer where PBE0 gave under 5 eV, which averaged 0.5 too wide. PBE0 was nearer above. Beyond 6.5 eV both fell short. The DFT code gives the levels and the moments, and our own scripts find the band edges among them."}, "notes": ["The DFT code calculated the crystal as relaxed in r²SCAN+rVV10, with no atom moved, in r²SCAN0, which has 25% exact exchange at every range, with the rest of exchange and correlation from r²SCAN."], "structure": {"cell": {"a": 7.652, "b": 6.523, "c": 14.704, "beta": 121.17}, "sites": [["Ba", "2a", 0, 0.1444, 0], ["Al", "2a", 0.0739, 0.3452, 0.3184], ["Al", "2a", 0.3296, 0.1345, 0.8209], ["Al", "2a", 0.559, 0.338, 0.3051], ["Al", "2a", 0.5652, 0.4882, 0.0445], ["Se", "2a", 0.0025, -0.0003, 0.2673], ["Se", "2a", 0.2393, 0.394, 0.5025], ["Se", "2a", 0.2402, 0.4791, 0.739], ["Se", "2a", 0.4703, 0.0125, 0.2253], ["Se", "2a", 0.5596, 0.1358, 0.0061], ["Se", "2a", 0.7481, 0.4745, 0.7401], ["Se", "2a", 0.7788, 0.3522, 0.4913]], "relaxed_in": "r²SCAN+rVV10", "starting_structure": "a measured one from the Crystallography Open Database"}, "values": {"band_gap_by_r²SCAN0_in_eV": 4.32}, "notes_on_the_results": {"notes": ["Band gap (r²SCAN0): 4.32 eV, direct, at the zone-boundary point k = (0, 0.5, 0). r²SCAN+rVV10's own gap is 2.89 eV, and direct. Here k is in the reciprocal axes of the conventional cell."]}, "run_times": {"this_calculation": ["r²SCAN0 single point with band energies (24 atoms, 18 k-points, bands at 7 k-points): 1.8 min on 32 vCPUs (Intel Xeon)."]}}